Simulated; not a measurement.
{"series": "The size of Re on a site of Ti in metals", "what_changes": "the host", "about": "These values are gathered from the members' own records, and the series may have further members that aren't given here. A pair of members is compared in the methods that have both. The methods disagree on it if two put it in opposite orders, each by more than any stated margin, and it's otherwise too close to tell if one is within that margin. Signs are counted likewise. A percentage is null where the mean size is within the margin. Agreement between methods doesn't show that they're right.", "quantities": [{"quantity": "the relaxation volume, in Å³", "methods_and_checks": ["Plane-wave PAW DFT, from supercells' stresses, with each method on its own lattice. On about 4×4×4 k-points the main method (PBEsol, or RPBE in Fe, Co and Ni) missed 63 measured volumes of solutes and vacancies in elemental metals by just over 25% of their mean size on average, with every clear sign right, which narrowly fails a mark that was set beforehand. It was worst in iron and for both vacancies that were checked, whose contractions came out about twice the measured ones. No compound was checked. The series' departures from straight lines depend on the k-mesh, and are unsure."], "members": [{"member": "C54 TiSi2", "PBEsol": -5.2, "r²SCAN": -5.8, "RPBE": -5.8}, {"member": "rock-salt TiC", "PBEsol": -1.2, "r²SCAN": -1.7, "RPBE": -1.7}, {"member": "rock-salt TiN", "PBEsol": 0.6, "r²SCAN": 0.7, "RPBE": 0.7}], "agreement": {"margin": 0.7, "all methods": {"on_each_member's_sign": {"agree": 2, "disagree": 0, "too_close_to_tell": 1}, "on_each_pair's_order": {"agree": 3, "disagree": 0}}, "r²SCAN against PBEsol": {"on_each_member's_sign": {"agree": 2, "disagree": 0, "too_close_to_tell": 1}, "on_each_pair's_order": {"agree": 3, "disagree": 0}, "mean_difference": -0.333, "mean_absolute_difference_as_percent_of_the_mean_size": 17.1, "mean_absolute_difference_in_changes_between_members_as_percent_of_their_mean_size": 12.1}, "RPBE against PBEsol": {"on_each_member's_sign": {"agree": 2, "disagree": 0, "too_close_to_tell": 1}, "on_each_pair's_order": {"agree": 3, "disagree": 0}, "mean_difference": -0.333, "mean_absolute_difference_as_percent_of_the_mean_size": 17.1, "mean_absolute_difference_in_changes_between_members_as_percent_of_their_mean_size": 12.1}}}]}